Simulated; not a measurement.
{"material": "P6₃/mmc C(0001) on P6₃/mmc Cr₂AlC(0001)", "family": "joints between two conductors", "design": {"substrate": "Cr2AlC", "film": "C P6_3/mmc", "fit": 1}, "method": "One abrupt interface between two stoichiometric slabs in vacuum, at 0 K, with the film strained to the substrate. Indices are on the axes of each space group's standard setting. Each crystal was relaxed beforehand in r²SCAN+rVV10 in VASP. The learned potential PET-MAD ranked its faces and endings, and with D3 chose the arrangement, and but for magnetic metals and some other magnets set the film's thinning and inner displacements and each slab's far face, which DFT holds as they are. r²SCAN+rVV10 in our DFT code (PAW, 480 eV, dipole correction) relaxed up to 6 Å on each side of the interface, and the same atoms of each slab alone, for up to three pairs of endings. The values are those of the pair with the highest work of separation less the cost of its two cuts, which is the potential's less what the bare slabs gain in DFT.", "check_against_measurements": {"summary": "The works were compared with published values for 30 pairs. The 6 pairs of solid elements, whose values rest on estimated surface energies, were 0.27 J/m² off (root mean square), but the 24 of a metal on a carbide, nitride or boride, mostly measured as liquid drops and then raised by 28% (the median by which the solid metals' calculated surface energies exceed their liquids' measured surface tensions), were 1.3 J/m² too high on average, and their differences hardly beat predicting none (1.15 against 1.26 J/m²). The work functions of 41 faces, nearly all of elements, were 0.31 eV off, and 0.11 eV too low on average. Works between other compounds, and the distance, are unchecked. About a fifth of the library was added after this comparison: most of its magnets, ordered alloys and semimetals, every crystal of over 24 atoms, and those with Pr, Nd or a noble gas.", "properties": {"work of separation": {"bar": "missed, with an error in a change of 1.18 J/m², against a bar of 0.45 and 1.44 for predicting no change", "least_change_taken_as_resolved": "1.45 J/m²"}, "contact potential": {"bar": "missed, with an error in a change of 0.41 eV, against a bar of 0.30 and 0.82 for predicting no change", "least_change_taken_as_resolved": "0.45 eV"}}}, "warnings": ["Cr₂AlC is taken to have no magnetic order, and so has no spin here, whether or not r²SCAN would give it a moment.", "Nothing tests how far the two crystals would react in time, or whether this interface could be grown. Other faces, endings or oxygen contents can give very different values."], "caution": "Some of these results are doubtful; see the notes after them.", "substrate": {"formula": "Cr2AlC", "space_group": "P6_3/mmc", "lattice_lengths_A": [2.824, 2.824, 12.603], "face": "(0001)", "cells_in_the_ending": 1, "outer_planes_before_relaxing": "Cr, C at 1.1 Å, Cr at 2.1 Å", "on_the_relaxed_bare_face": "each element's outermost atom lies at a depth of 0.0 Å for Cr, 1.0 Å for C and 4.2 Å for Al", "bare_work_function_eV": 4.72}, "film": {"formula": "C", "space_group": "P6_3/mmc", "lattice_lengths_A": [2.456, 2.456, 6.64], "face": "(0001)", "cells_in_the_ending": 1, "outer_planes_before_relaxing": "C₂, C₂ at 3.3 Å", "note": "The lattice lengths are the unstrained crystal's, and the bare levels the strained film's.", "bare_work_function_eV": 4.26}, "fit": "4 cells of C(0001) on 3 of Cr₂AlC(0001), with [2-1-10] along [1-100], in 20.7 Å² and 56 atoms; the film is strained by −0.4% and −0.4% in the plane and +0.2% along its normal", "values": {"work_of_separation_J_per_m2": 1.61, "shortest_distance_across_A": 2.18, "contact_potential_eV": -0.46}, "standard_errors": {"contact_potential_eV": 0.07}, "definitions": {"work_of_separation_J_per_m2": "The energy to part the interface into two relaxed slabs, with the film still strained.", "shortest_distance_across_A": "The shortest distance between an atom of the substrate and one of the film.", "contact_potential_eV": "The film's work function less the substrate's, on the bare faces that join.", "standard_errors": "Rough allowances for tied endings, a field in a slab, charge in r²SCAN's bands or a semimetal's gap on the k-mesh. They aren't statistical, and leave out the method's own error."}, "search": ["the learned potential PET-MAD, with D3's dispersion, relaxed 32 placings of 2 pairs of endings, and has a work of separation of 1.33 J/m² for this one", "Cr₂AlC ends, before relaxing and in one cell of its face, in Cr, C at 1.1 Å, Cr at 2.1 Å", "C ends, before relaxing and in one cell of its face, in C₂, C₂ at 3.3 Å"], "other_endings": [], "bonding": "shortest distance across 2.18 Å (C–Cr, the film's atom first); contacts within 1.17 times their covalent radii and 0.7 Å of both atoms' shortest: C–Cr 29.0 per nm² at 2.18–2.20 Å", "structure": {"cell_A": [[0.0, 4.892, 0.0], [-4.236, -2.446, 0.0], [0.0, 0.0, 38.4]], "symbols": "Al Cr C Cr Al Cr C Cr Al Cr C Cr Al Cr C Cr Al Cr C Cr Al Cr C Cr C C C C C C C C C C C C C C C C C C C C C C C C C C C C C C C C", "substrate_atoms": 24, "positions_from_the_learned_potential_A": [[-2.83, 1.64, 7.68], [-1.41, 0.82, 9.86], [-2.82, 0.0, 10.92], [-2.82, 1.63, 12.0], [-1.41, 0.81, 14.09], [-2.82, 1.63, 16.19], [-2.85, 0.01, 17.26], [-1.41, 0.75, 18.31], [-0.0, 1.64, 7.68], [-2.82, -1.63, 9.86], [-0.0, 0.0, 10.92], [-4.24, -0.81, 12.0], [-2.82, -1.63, 14.09], [-4.23, -0.82, 16.19], [-4.22, 2.46, 17.26], [-2.77, 3.29, 18.31], [-1.42, -0.81, 7.68], [-0.0, 3.26, 9.86], [-1.41, 2.45, 10.92], [-1.41, -0.81, 12.0], [-0.01, 3.26, 14.09], [-1.41, 4.07, 16.21], [-1.41, 2.42, 17.26], [-0.06, 3.29, 18.31], [-2.09, 2.77, 30.72], [-1.38, 4.0, 30.71], [-2.08, 2.79, 27.21], [-0.67, 2.79, 27.21], [-2.09, 2.8, 23.75], [-1.38, 4.02, 23.75], [-2.13, 2.84, 20.42], [-0.7, 2.84, 20.42], [-2.09, 0.33, 30.72], [-1.38, 1.55, 30.71], [-2.08, 0.35, 27.21], [-0.67, 0.35, 27.21], [-2.09, 0.35, 23.75], [-1.38, 1.57, 23.75], [-2.11, 0.39, 20.42], [-0.71, 0.39, 20.42], [-4.21, 1.55, 30.72], [-3.5, 2.77, 30.71], [-4.2, 1.57, 27.21], [-2.79, 1.57, 27.21], [-4.21, 1.58, 23.75], [-3.5, 2.8, 23.75], [-0.0, 4.05, 20.43], [-2.83, 1.61, 20.4], [-4.21, -0.9, 30.72], [-3.5, 0.33, 30.71], [-4.2, -0.88, 27.21], [-2.79, -0.88, 27.21], [-4.21, -0.87, 23.75], [-3.5, 0.35, 23.75], [-0.0, 1.61, 20.4], [-2.82, -0.84, 20.43]], "relaxed_positions_A": [[-2.83, 1.64, 7.68], [-1.41, 0.82, 9.86], [-2.82, 0.0, 10.92], [-2.82, 1.63, 12.0], [-1.41, 0.82, 14.09], [-2.82, 1.62, 16.18], [-2.83, 0.0, 17.25], [-1.4, 0.75, 18.31], [-0.0, 1.64, 7.68], [-2.82, -1.63, 9.86], [-0.0, 0.0, 10.92], [-4.24, -0.81, 12.0], [-2.82, -1.63, 14.09], [-4.23, -0.82, 16.18], [-4.22, 2.45, 17.25], [-2.76, 3.29, 18.3], [-1.42, -0.81, 7.68], [-0.0, 3.26, 9.86], [-1.41, 2.45, 10.92], [-1.41, -0.81, 12.0], [0.01, 3.26, 14.08], [-1.4, 4.07, 16.18], [-1.4, 2.43, 17.25], [-0.05, 3.29, 18.31], [-2.14, 2.71, 30.47], [-1.43, 3.93, 30.47], [-2.13, 2.73, 26.96], [-0.72, 2.73, 26.96], [-2.08, 2.82, 23.63], [-1.38, 4.04, 23.63], [-2.15, 2.86, 20.36], [-0.72, 2.86, 20.36], [-2.14, 0.26, 30.47], [-1.43, 1.49, 30.47], [-2.13, 0.28, 26.96], [-0.72, 0.28, 26.96], [-2.08, 0.37, 23.63], [-1.38, 1.59, 23.63], [-2.13, 0.42, 20.35], [-0.74, 0.42, 20.36], [-4.26, 1.49, 30.47], [-3.55, 2.71, 30.47], [-4.25, 1.51, 26.96], [-2.84, 1.51, 26.96], [-4.2, 1.59, 23.63], [-3.5, 2.81, 23.63], [-0.02, 4.07, 20.36], [-2.85, 1.63, 20.32], [-4.26, -0.96, 30.47], [-3.55, 0.26, 30.47], [-4.25, -0.94, 26.96], [-2.84, -0.94, 26.96], [-4.2, -0.85, 23.62], [-3.5, 0.37, 23.63], [-0.03, 1.63, 20.32], [-2.85, -0.82, 20.35]], "largest_force_eV_per_A": 0.076}, "notes_on_the_results": {"warnings": ["C has few states at its Fermi level, which its faces, strain or doping can therefore move, and it's calculated without spin–orbit coupling. On this k-mesh its slab shows a gap of 0.14 eV, within which that level is unsure, and the standard errors allow half of it."]}, "run_times": ["structure search with the learned potential PET-MAD and D3 (56 atoms): 152 s on 16 vCPUs (Intel Xeon).", "r²SCAN+rVV10 relaxation of a slab in our DFT code, 3 runs (24 to 56 atoms): 22 to 161 s each on 16 vCPUs (AMD EPYC, Intel Xeon).", "r²SCAN+rVV10 single point of a slab in our DFT code, 3 runs (24 to 56 atoms): 40 to 340 s each on 16 vCPUs (AMD EPYC)."]}